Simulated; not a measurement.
{"material": "amorphous SiO₂/largely crystalline HfO₂ with an oxide layer of 75% Ta and 25% In", "family": "dipole layers between amorphous silica and largely crystalline hafnia", "design": {"dopant": "In", "codopant": "Ta", "share": 75}, "added_cations_1e14_per_cm2": {"In": 1.81, "Ta": 5.44}, "method": "Learned potentials made this structure. NEP89 quenched the two films, and PET-MAD relaxed them, and then, with every mass set to 25 u, melted the middle of the stack at 5000 K, held it at 3200 K for 4.5 ps, cooled it to 1400 K in 9 ps and then to 100 K, and relaxed it. r²SCAN at 500 eV (PAW, Γ point, dipole correction) then relaxed it for up to 12 steps, towards 0.12 eV/Å. Atoms tagged 0 stayed where the potentials put them, and those tagged 2 moved as one body. The undoped stacks' and crystalline oxides' values were calculated beforehand in the DFT code, with the same PAW files. A threshold shift is the vacuum step of a blank, which is the same stack with a layer of HfO₂, less this stack's.", "check_against_measurements": "This method missed its check: for six elements, differences between mean shifts were 0.32 V off, where 0.25 was allowed and predicting no change gives 0.44. That supports a large change's direction, and not its size. The other quantities are unchecked. No measured shift was compared for In.", "limits": "There is no silicon channel, gate metal or fixed charge, and the layer was put at the interface by hand. The potentials have no explicit long-range electrostatics. PET-MAD's energies favour large dipoles more than r²SCAN's do, so it probably exaggerates differences between layers. The slab's free faces can set its gap. The melt's height is fixed by an assumed volume for each oxide, which the added thickness mostly repeats.", "note": "This is one small glass. Its step scatters from glass to glass by 0.6 to 1.2 V, depending on the layer, so only the mean of many is a prediction. A state's shares are as the DFT code divides it among the atoms, and another division would give other shares.", "zero_of_the_shifts": "The blank only adds HfO₂ to HfO₂, which should shift nothing, yet its vacuum step lies 0.26 ± 0.05 V from that of the stack with no layer, for an unknown cause. So the zero of these shifts is unsure by about that much, and those from the blank were mostly more negative than the measured ones. This layer's mean shift is negative from the blank and positive from the stack with no layer, so the calculation doesn't show which way it moves a threshold.", "threshold_shift_of_all_cells_V": {"mean": -0.148, "standard_error": 0.063, "cells": 125, "mean_from_the_stack_with_no_layer": 0.108}, "r2SCAN": {"vacuum_step_hafnia_less_silica_eV": -1.67, "slab_gap_eV": 1.16, "highest_filled_state_shares": {"O": 0.95, "Si": 0.05, "Hf": 0.0, "In": 0.0, "Ta": 0.0}, "lowest_empty_state_shares": {"O": 0.47, "Si": 0.01, "Hf": 0.07, "In": 0.32, "Ta": 0.13}, "threshold_shift_V": 0.15, "largest_force_left_eV_per_angstrom": 0.1, "dopants": {"In": {"effective_coordination_number": 5.35, "oxygen_bond_angstrom": 2.156, "share_of_its_oxygens_on_Si": 0.09, "share_of_its_oxygens_on_Hf": 0.91}, "Ta": {"effective_coordination_number": 4.8, "oxygen_bond_angstrom": 1.925, "share_of_its_oxygens_on_Si": 0.34, "share_of_its_oxygens_on_Hf": 0.62}}, "Si_O_Si_bridges": 40, "oxygens_on_one_Si": 15, "O_O_bonds": 0}, "structure_from_the_learned_potentials": {"cell_angstrom": [10.5, 10.5, 30.0], "elements": "O Si O Si O O O Si O O Si Si O O Si Si O Si O Si O O O O O O Si O O Si Si O Si O O O O O O O O O Si O Si Si Si Si O O O O O O O O Si Si O O O O Si Si O O Si O O O O Si O O Hf O Hf O O O O O O O Hf Hf O Hf O O O O O O O O O O O Hf O Hf O O O Hf Hf O Hf O Hf O O O O Hf O O O O O Hf Hf Hf O Hf O Hf O O O O O Hf Hf O Hf Hf Hf O Hf O Hf O O In O O O O Ta O Ta O Ta O Ta O In O O O O O Ta O Ta O O O", "tags": "10011010111001110001011000111001110010000001100101111000100010110011111012112111111111122212211122222221211122212221212122211111222121122221112211111111111111111111111111", "positions_angstrom": [[6.235, 1.097, 12.231], [8.084, 5.656, 6.747], [2.458, 1.23, 7.944], [1.836, 1.102, 13.58], [4.285, 6.265, 10.085], [4.621, 7.228, 5.652], [2.46, 3.029, 10.005], [8.967, 0.831, 7.332], [3.567, 8.361, 15.314], [8.044, 7.075, 10.551], [1.987, 3.203, 11.537], [7.81, 8.662, 6.949], [7.625, 8.585, 8.582], [9.989, 6.419, 12.692], [6.286, 4.622, 13.156], [7.702, 8.709, 10.234], [8.011, 5.58, 8.376], [2.859, 3.557, 5.914], [8.404, 7.239, 6.42], [5.834, 3.082, 15.82], [5.014, 1.647, 7.39], [7.683, 9.97, 13.708], [0.213, 1.155, 13.284], [6.356, 9.006, 6.317], [0.539, 3.223, 8.112], [4.599, 8.04, 8.116], [7.022, 2.194, 11.333], [0.359, 3.13, 11.582], [5.094, 5.549, 12.571], [5.016, 5.669, 6.066], [3.93, 6.607, 8.542], [6.677, 9.108, 11.399], [1.31, 7.391, 9.422], [2.514, 4.621, 12.114], [9.648, 1.973, 6.383], [4.716, 5.544, 7.644], [0.514, 0.599, 10.857], [10.43, 6.488, 9.1], [6.643, 5.344, 5.982], [5.637, 10.237, 8.906], [2.336, 6.854, 8.3], [2.965, 3.714, 7.526], [6.07, 1.26, 8.537], [8.621, 1.751, 11.444], [3.628, 8.998, 13.854], [10.417, 3.417, 6.593], [4.815, 8.59, 6.586], [6.411, 10.074, 12.709], [9.85, 0.458, 8.626], [9.154, 9.358, 10.528], [9.31, 0.203, 15.758], [2.577, 1.99, 12.432], [1.873, 6.989, 10.852], [3.967, 4.629, 5.32], [7.546, 1.38, 7.89], [0.984, 8.976, 9.191], [8.364, 9.579, 15.12], [3.644, 0.997, 6.801], [3.87, 9.921, 6.371], [9.304, 4.615, 6.362], [6.917, 3.67, 12.007], [1.226, 3.705, 5.611], [8.866, 6.469, 9.356], [10.193, 1.655, 11.807], [8.76, 9.914, 6.544], [3.258, 1.998, 5.555], [10.42, 10.061, 9.79], [5.096, 9.611, 13.515], [6.332, 2.254, 9.871], [6.415, 1.572, 15.772], [8.261, 6.09, 17.055], [2.073, 2.758, 8.478], [9.999, 8.069, 19.157], [3.184, 9.019, 22.859], [9.94, 1.335, 17.274], [8.646, 5.289, 20.089], [1.431, 7.904, 23.144], [1.483, 7.649, 20.952], [2.924, 5.01, 18.694], [1.425, 3.464, 17.096], [2.753, 5.636, 15.883], [5.83, 1.871, 18.561], [4.974, 10.437, 20.915], [1.35, 5.128, 20.735], [3.175, 1.068, 20.524], [1.433, 3.645, 19.326], [5.067, 8.749, 17.488], [10.182, 10.492, 24.247], [8.431, 4.089, 24.673], [4.93, 4.088, 24.68], [6.77, 4.447, 19.196], [8.433, 1.283, 24.622], [1.434, 9.343, 24.671], [1.315, 0.676, 17.347], [1.456, 7.24, 17.378], [1.502, 2.436, 21.024], [10.181, 9.019, 22.858], [8.43, 9.341, 24.673], [4.931, 6.532, 24.623], [3.183, 5.239, 24.249], [10.179, 1.242, 22.662], [3.184, 10.488, 24.25], [1.429, 6.533, 24.616], [8.284, 2.294, 20.97], [1.428, 1.284, 24.62], [10.048, 1.14, 20.587], [6.705, 6.05, 20.585], [6.73, 10.085, 19.066], [6.682, 10.49, 24.249], [3.184, 3.769, 22.858], [8.43, 2.653, 23.147], [8.492, 10.194, 21.05], [6.678, 3.77, 22.86], [3.183, 1.242, 22.667], [4.932, 9.34, 24.676], [5.866, 0.289, 17.182], [6.676, 6.493, 22.667], [8.449, 7.6, 21.077], [6.679, 9.021, 22.857], [1.227, 0.007, 20.454], [10.181, 6.491, 22.663], [8.43, 7.904, 23.147], [6.68, 5.238, 24.251], [10.262, 6.435, 20.492], [4.879, 2.447, 21.01], [6.486, 1.34, 20.493], [3.08, 2.382, 18.844], [4.916, 8.922, 19.582], [1.434, 4.091, 24.673], [3.183, 6.492, 22.666], [4.935, 1.283, 24.625], [6.881, 7.596, 19.198], [8.433, 6.53, 24.617], [3.501, 7.246, 16.938], [3.14, 6.21, 20.513], [10.183, 3.767, 22.858], [4.932, 7.902, 23.148], [1.433, 2.653, 23.146], [10.183, 5.239, 24.246], [3.339, 7.605, 19.051], [4.911, 4.066, 18.406], [4.001, 0.522, 16.6], [4.931, 2.652, 23.15], [6.68, 1.244, 22.665], [4.975, 7.552, 21.058], [6.636, 7.356, 17.065], [10.4, 5.4, 15.342], [10.336, 2.411, 19.07], [5.063, 6.005, 17.382], [4.861, 5.149, 20.349], [2.716, 1.836, 16.773], [4.312, 3.164, 16.539], [9.173, 6.338, 14.208], [7.229, 9.274, 16.287], [1.153, 5.399, 16.737], [3.319, 10.098, 19.109], [8.395, 4.552, 18.082], [10.476, 5.14, 18.463], [1.513, 8.921, 19.128], [9.01, 3.128, 17.042], [9.046, 8.11, 14.864], [5.708, 3.695, 14.342], [6.599, 3.989, 16.911], [7.473, 5.55, 13.824], [8.364, 9.025, 19.649], [3.422, 7.768, 12.809], [3.456, 6.221, 11.771], [2.106, 1.855, 14.986], [9.321, 0.071, 18.718], [2.467, 10.116, 13.626]]}, "structure_after_r2SCAN": {"cell_angstrom": [10.5, 10.5, 30.0], "elements": "O Si O Si O O O Si O O Si Si O O Si Si O Si O Si O O O O O O Si O O Si Si O Si O O O O O O O O O Si O Si Si Si Si O O O O O O O O Si Si O O O O Si Si O O Si O O O O Si O O Hf O Hf O O O O O O O Hf Hf O Hf O O O O O O O O O O O Hf O Hf O O O Hf Hf O Hf O Hf O O O O Hf O O O O O Hf Hf Hf O Hf O Hf O O O O O Hf Hf O Hf Hf Hf O Hf O Hf O O In O O O O Ta O Ta O Ta O Ta O In O O O O O Ta O Ta O O O", "tags": "10011010111001110001011000111001110010000001100101111000100010110011111012112111111111122212211122222221211122212221212122211111222121122221112211111111111111111111111111", "positions_angstrom": [[6.126, 1.106, 12.188], [8.084, 5.656, 6.747], [2.458, 1.23, 7.944], [1.693, 1.102, 13.555], [4.237, 6.254, 10.093], [4.621, 7.228, 5.652], [2.431, 3.025, 10.012], [8.967, 0.831, 7.332], [3.416, 8.4, 15.3], [8.012, 7.096, 10.538], [1.898, 3.21, 11.522], [7.81, 8.662, 6.949], [7.625, 8.585, 8.582], [9.844, 6.412, 12.721], [6.158, 4.589, 13.175], [7.644, 8.734, 10.224], [8.011, 5.58, 8.376], [2.859, 3.557, 5.914], [8.404, 7.239, 6.42], [5.597, 3.032, 15.813], [5.014, 1.647, 7.39], [7.477, 9.964, 13.72], [0.076, 1.183, 13.266], [6.356, 9.006, 6.317], [0.539, 3.223, 8.112], [4.599, 8.04, 8.116], [6.933, 2.207, 11.312], [0.271, 3.129, 11.526], [4.991, 5.546, 12.611], [5.016, 5.669, 6.066], [3.93, 6.607, 8.542], [6.609, 9.094, 11.398], [1.297, 7.393, 9.404], [2.404, 4.629, 12.102], [9.648, 1.973, 6.383], [4.716, 5.544, 7.644], [0.458, 0.597, 10.866], [10.43, 6.488, 9.1], [6.643, 5.344, 5.982], [5.637, 10.237, 8.906], [2.336, 6.854, 8.3], [2.965, 3.714, 7.526], [6.07, 1.26, 8.537], [8.526, 1.758, 11.424], [3.47, 9.006, 13.819], [10.417, 3.417, 6.593], [4.815, 8.59, 6.586], [6.258, 10.079, 12.66], [9.85, 0.458, 8.626], [9.108, 9.371, 10.523], [9.044, 0.159, 15.78], [2.464, 2.01, 12.45], [1.814, 6.99, 10.848], [3.967, 4.629, 5.32], [7.546, 1.38, 7.89], [0.984, 8.976, 9.191], [8.109, 9.536, 15.13], [3.644, 0.997, 6.801], [3.87, 9.921, 6.371], [9.304, 4.615, 6.362], [6.81, 3.664, 12.023], [1.226, 3.705, 5.611], [8.854, 6.496, 9.349], [10.095, 1.661, 11.769], [8.76, 9.914, 6.544], [3.258, 1.998, 5.555], [10.393, 10.047, 9.789], [4.912, 9.638, 13.429], [6.294, 2.3, 9.84], [6.161, 1.517, 15.811], [8.01, 6.049, 17.067], [2.073, 2.758, 8.478], [9.704, 7.958, 19.193], [2.876, 8.849, 22.884], [9.642, 1.263, 17.306], [8.36, 5.164, 20.088], [1.124, 7.735, 23.169], [1.189, 7.517, 20.964], [2.612, 4.941, 18.698], [1.19, 3.427, 17.107], [2.534, 5.65, 15.912], [5.567, 1.802, 18.593], [4.683, 10.31, 20.941], [1.062, 5.0, 20.768], [2.884, 0.96, 20.536], [1.142, 3.544, 19.345], [4.821, 8.7, 17.528], [9.875, 10.322, 24.272], [8.124, 3.919, 24.698], [4.622, 3.919, 24.706], [6.474, 4.403, 19.183], [8.126, 1.113, 24.647], [1.127, 9.173, 24.696], [1.023, 0.654, 17.322], [1.225, 7.249, 17.399], [1.201, 2.299, 21.042], [9.874, 8.849, 22.883], [8.123, 9.171, 24.698], [4.624, 6.362, 24.648], [2.876, 5.069, 24.274], [9.872, 1.072, 22.688], [2.876, 10.318, 24.275], [1.121, 6.363, 24.641], [7.987, 2.152, 20.995], [1.12, 1.115, 24.645], [9.767, 1.025, 20.6], [6.409, 5.947, 20.597], [6.459, 10.003, 19.114], [6.375, 10.32, 24.274], [2.877, 3.599, 22.883], [8.123, 2.484, 23.172], [8.235, 10.047, 21.104], [6.37, 3.6, 22.885], [2.876, 1.072, 22.692], [4.625, 9.17, 24.702], [5.606, 0.243, 17.215], [6.369, 6.323, 22.692], [8.14, 7.457, 21.098], [6.372, 8.851, 22.882], [0.919, -0.124, 20.45], [9.874, 6.321, 22.688], [8.123, 7.734, 23.172], [6.373, 5.068, 24.276], [9.969, 6.302, 20.508], [4.571, 2.3, 21.047], [6.188, 1.219, 20.519], [2.79, 2.292, 18.861], [4.641, 8.812, 19.618], [1.127, 3.921, 24.698], [2.876, 6.322, 22.691], [4.628, 1.113, 24.65], [6.591, 7.502, 19.214], [8.126, 6.36, 24.642], [3.254, 7.278, 16.917], [2.854, 6.09, 20.526], [9.876, 3.597, 22.883], [4.624, 7.732, 23.173], [1.126, 2.483, 23.171], [9.875, 5.069, 24.271], [3.093, 7.497, 19.081], [4.633, 4.055, 18.371], [3.743, 0.476, 16.655], [4.624, 2.482, 23.175], [6.373, 1.074, 22.69], [4.694, 7.413, 21.08], [6.385, 7.302, 17.056], [10.217, 5.384, 15.395], [10.042, 2.336, 19.099], [4.78, 5.986, 17.407], [4.56, 5.018, 20.355], [2.456, 1.786, 16.79], [4.069, 3.119, 16.523], [9.015, 6.322, 14.225], [6.955, 9.223, 16.278], [0.949, 5.364, 16.797], [3.024, 9.986, 19.146], [8.11, 4.5, 18.074], [10.22, 5.092, 18.487], [1.228, 8.782, 19.143], [8.739, 3.062, 17.064], [8.826, 8.088, 14.888], [5.546, 3.643, 14.335], [6.342, 3.961, 16.908], [7.333, 5.501, 13.876], [8.083, 8.917, 19.686], [3.276, 7.731, 12.841], [3.372, 6.213, 11.762], [1.941, 1.82, 14.984], [9.03, -0.016, 18.746], [2.296, 10.106, 13.584]]}, "run_times": ["melt and quench of 2 cells with the learned potential PET-MAD, 64 runs (170 atoms): 2,376 to 5,275 s each on 4 vCPUs (AMD EPYC, Intel Xeon).", "r²SCAN relaxation, 128 runs (170 atoms): 103 to 959 s each on 16 vCPUs (AMD EPYC, Intel Xeon).", "HSE06 single point, 4 runs (170 atoms): 453 to 756 s each on 16 vCPUs (AMD EPYC, Intel Xeon)."]}